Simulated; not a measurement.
{"material": "amorphous In₆₁Ga₂₉Sn₁₀ oxide", "nominal_atomic_percent": {"Ga": 11.37, "In": 23.92, "O": 60.78, "Sn": 3.92}, "how_its_cells_were_made": "The learned potential PET-MAD-S 1.6 cooled 6 melts of about 100 atoms (starting temperature 3100 to 3600 K) at 68 to 79 K/ps, with its pressure corrected to DFT's, to 45% of their starting temperature, and then to 300 K in a few ps. VASP, in r²SCAN+rVV10 without spin, then relaxed each glass's atoms and volume at 0 K. Springs kept the hot anions from pairing. So fast a quench leaves more disorder than a real glass has, and the composition may really crystallise or unmix.", "cell": "Number 2 of 6. One cell's values scatter about the glass's.", "atoms_in_the_cell": {"Ga": 11, "In": 23, "O": 59, "Sn": 4}, "structure": {"method": "A learned potential's quench, last relaxed in r²SCAN+rVV10 by our DFT code.", "cubic_cell_side_angstrom": 10.76, "positions_angstrom": {"Ga": [[2.09, 9.1, 1.79], [7.78, 5.28, 6.72], [1.68, 9.88, 7.84], [10.04, 0.16, 1.2], [0.95, 5.89, 8.43], [9.08, 5.14, 3.65], [1.28, 1.53, 5.84], [4.27, 9.26, 6.24], [9.28, 3.37, 1.42], [3.89, 7.51, 3.37], [6.09, 2.21, 1.22]], "In": [[0.76, 1.53, 2.95], [7.83, 0.73, 9.61], [0.69, 6.33, 1.85], [4.22, 5.97, 6.75], [5.69, 10.07, 1.7], [6.46, 8.48, 8.87], [5.21, 5.6, 0.52], [8.16, 1.8, 3.55], [2.46, 4.43, 3.86], [8.76, 2.39, 7.0], [3.2, 3.15, 0.8], [0.06, 4.36, 6.04], [10.21, 8.36, 10.18], [2.72, 2.97, 7.93], [3.13, 7.77, 9.83], [8.5, 5.44, 9.56], [1.28, 7.43, 5.21], [9.04, 8.99, 3.55], [9.27, 8.84, 6.85], [8.0, 7.15, 1.42], [6.49, 0.26, 6.52], [4.04, 1.46, 3.97], [4.34, 0.26, 9.62]], "O": [[6.21, 10.19, 10.37], [10.42, 8.76, 5.12], [9.58, 5.3, 1.86], [8.12, 6.89, 3.74], [6.69, 5.07, 8.3], [4.65, 0.21, 5.5], [6.64, 2.49, 10.24], [1.98, 0.65, 4.42], [5.1, 6.28, 2.62], [2.05, 2.39, 9.98], [9.5, 3.83, 10.42], [8.03, 7.12, 6.78], [7.24, 5.46, 0.56], [8.17, 7.57, 9.87], [4.28, 4.24, 10.03], [2.7, 9.74, 9.39], [1.71, 0.94, 7.49], [0.4, 6.31, 6.74], [7.85, 9.95, 7.96], [2.57, 2.55, 2.71], [7.3, 8.94, 2.23], [5.17, 3.74, 1.78], [3.93, 8.96, 1.95], [5.09, 7.43, 10.22], [1.56, 7.89, 0.44], [0.49, 5.54, 4.07], [7.99, 1.93, 1.46], [5.38, 7.67, 6.95], [0.1, 9.01, 8.24], [1.1, 10.56, 1.65], [2.48, 8.87, 6.46], [4.37, 4.06, 7.26], [2.37, 5.08, 1.75], [9.1, 4.37, 7.76], [4.97, 8.43, 4.55], [8.85, 4.57, 5.36], [2.72, 6.4, 8.36], [9.65, 1.47, 8.7], [10.63, 1.91, 0.86], [10.37, 2.2, 5.75], [1.96, 3.35, 5.75], [3.18, 6.26, 4.9], [4.37, 3.52, 4.44], [6.94, 1.88, 7.87], [5.9, 1.09, 2.88], [5.1, 9.93, 7.87], [7.65, 9.37, 5.26], [6.18, 5.58, 5.39], [9.99, 3.0, 3.17], [1.98, 7.83, 3.17], [9.97, 8.01, 1.7], [4.41, 1.23, 0.74], [9.22, 10.17, 10.6], [0.9, 3.99, 8.24], [7.56, 3.97, 3.18], [4.36, 1.83, 8.4], [7.6, 1.61, 5.43], [9.57, 0.2, 3.01], [10.6, 6.32, 9.79]], "Sn": [[5.77, 4.6, 3.59], [5.66, 3.34, 8.7], [0.12, 2.63, 9.69], [6.72, 7.58, 5.21]]}}, "density": {"method": "The volume that VASP's r²SCAN+rVV10 gave after the learned potential's quench.", "known_error": "It was 4% from the measured density (root mean square) in 45 oxide glasses and dense films.", "g_per_cm3": 6.43}, "thermal_conductivity": {"method": "Calculated by the harmonic theory of Allen and Feldman, in r²SCAN+rVV10 without spin, by our plane-wave PAW DFT code. That relaxed the cell's atoms again at its volume, to 0.003 eV/Å, and found its force constants by perturbation theory, at 500 eV and Γ. They were interpolated to 4×4×4 wavevectors, with the long-ranged forces of the Born charges. A mode's diffusivity sums its couplings to the others by the heat flux, and we gave that sum's delta function a Gaussian's standard deviation of 1.1 meV, which is four spacings of the lower half of the modes. The modes have Bose–Einstein statistics, and the structure is frozen at every temperature. Anharmonicity, the long free paths of sound waves, any electrons' heat and a film's interfaces are left out.", "known_error": "It usually reads low, and it failed its check on films. For about 55 bulk oxide glasses at room temperature, it gave a median 0.8 of the measured value, and 0.65 to 1.1 for eight in ten. About a quarter of those were measured as diffusivities, which we multiplied by our own heat capacities. For 19 oxide and nitride films the median was 0.8 too, but that range was 0.5 to 1.6, and it predicted the changes between one laboratory's films no better than assuming none. In–Zn and In–Ga–Zn oxides read 0.45 to 0.75, and no oxide of Hf or Zr could be checked. Other temperatures are nearly unchecked, and the cold values can be much lower still, as Si₃N₄'s was at 100 K.", "at_300_k_w_per_m_k": 0.759, "along_x_y_and_z_at_300_k_w_per_m_k": [0.798, 0.712, 0.769], "by_temperature_w_per_m_k": {"100 K": 0.419, "150 K": 0.557, "200 K": 0.651, "250 K": 0.715, "300 K": 0.759, "400 K": 0.812, "500 K": 0.841, "600 K": 0.858}}, "dielectric_response": {"method": "Perturbation theory in r²SCAN+rVV10 by our DFT code, on a shifted 2×2×2 mesh, with the ions' part from the harmonic modes at Γ. One soft mode can dominate that part in a cell.", "known_error": "These weren't themselves checked against measurements. In 356 oxide cells both constants were a median 2% above those of a method in VASP, whose static constant erred by about 25% against measured oxides. That one was 1.6 to 1.8 times too high for five of nine films with much La or Zr, and only 0.4 to 0.6 of the four highest measured constants, those of Nb₂O₅, SrTa₂O₆, LaLuO₃ and a bismuth borate.", "electronic_dielectric_constant": 4.28, "static_dielectric_constant": 14.9, "mean_born_charges_e": {"Ga": 2.96, "In": 3.29, "O": -2.1, "Sn": 3.91}}, "run_times": ["r²SCAN+rVV10 relaxation, perturbation theory with a field and Allen–Feldman sums in our DFT code (97 atoms): 614 s on 16 vCPUs (AMD EPYC)."]}